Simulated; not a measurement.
{"formula": "As2S3", "space_group": "C2/m", "property": "refractive index and optical absorption", "method": {"name": "r²SCAN+rVV10 by independent particles, moved to HSE06's gap, without excitons, local fields, phonons or spin–orbit coupling", "program": "dft", "known_error": "In our tests on 54 crystals with direct gaps over 1.2 eV, it missed the refractive index measured below the gap by 3% on average, while Abbe numbers were about a quarter too high, and absorption near the edge was often only half the measured."}, "notes": ["Local fields would lower the index and the absorption most for light polarised perpendicular to its chains.", "The onsets share the error of HSE06's gap. In our tests on 150 semiconductors to which it gave 1 to 4 eV, HSE06 missed the measured gap by 0.3 eV on average, and was up to about 1 eV too narrow in ionic ones.", "Coordinates of k are in the reciprocal axes of the conventional cell."], "caution": "Some of these results are doubtful; see the notes after them.", "values": {"refractive_index_at_long_wavelengths": 3.48, "electronic_permittivity": 12.1, "refractive_index_at_589_nm": 4.39, "refractive_index_at_589_nm_by_polarisation": {"at 3° from a": 3.42, "nearly perpendicular to the ab plane": 4.21, "along b": 5.32}, "birefringence_at_long_wavelengths": 0.623, "birefringence_at_589_nm": 1.894, "abbe_number": null, "onset_of_direct_absorption_at_1_per_μm_eV": 1.62, "onset_above_band_gap_eV": 0.2, "onset_of_direct_absorption_at_10_per_μm_eV": 2.06, "direct_absorption_at_589_nm_per_μm": 11, "efficiency_of_an_ideal_solar_cell_0.5_μm_thick_by_direct_absorption_percent": 25.8}, "measured": ["Measured on As2S3 (phase not stated): electronic permittivity 7.5.", "Measured on As2S3 (P21/c): electronic permittivity 7.5.", "Measured on As2S3 (amorphous): refractive index 2.415.", "Measured on As2S3 (amorphous): refractive index 2.41 (infrared).", "Measured on As2S3 (amorphous, glass): refractive index 2.46 (at 1150 nm).", "Measured on As2S3 (amorphous): refractive index 2.46 (at 1150 nm, 298 K).", "Measured on As2S3 (amorphous): refractive index 2.4 (fiber glass).", "Measured on As2S3 (orpiment, P21/c): size of the birefringence 0.6 (at 589 nm).", "Measured on As2S3 (orpiment, P21/c): size of the birefringence 0.62 (at 589 nm)."], "structure": {"cell": {"a": 13.394, "b": 3.557, "c": 9.2, "beta": 95.42}, "sites": [["As", "4i", 0.1124, 0, 0.4292], ["As", "4i", 0.2965, 0, 0.8665], ["S", "4i", 0.139, 0, 0.9547], ["S", "4i", 0.2621, 0, 0.3308], ["S", "4i", 0.468, 0, 0.7059]], "relaxed_in": "r²SCAN+rVV10", "starting_structure": "a calculated one from the Open Quantum Materials Database"}, "ground_state": {"method": "r²SCAN+rVV10", "program": "dft", "energy_above_hull_meV_per_atom": 61, "magnetic_order": "none"}, "notes_on_the_results": {"notes": ["Every transition is moved up by 0.46 eV, which makes the least direct gap 1.56 eV, as in HSE06. The band gap in HSE06 is 1.43 eV, and without phonons nothing is absorbed between the two.", "The transition across r²SCAN+rVV10's least direct gap, at a point near k = (0.14, 0, 0.3), is weak: its Kane energy 2|p|²/m is 0.61 eV, as a mean over polarisations. The first transition at that point whose mean Kane energy is 1 eV or more lies 1.12 eV higher.", "Some polarisation reaches 1 per μm at 1.57 eV, and at 1.72 eV all of them do, a spread of 0.15 eV. The first polarisation lies nearly perpendicular to the ab plane and the last along b, 90° apart.", "Up to 9 eV, the mean ε₂, smoothed, has a peak of 18 at 4.6 eV.", "Light of 589 nm lies above the direct gap, so the index there is the real part of a complex one, which we haven't tested and which can change fast with the wavelength. The mean index rises by 0.0281 from 656 to 486 nm, for an Abbe number of 120.7, which doesn't count, since the crystal absorbs at or near those wavelengths.", "Sunlight (AM1.5G) offers 31.8 mA/cm² above the band gap of 1.43 eV, of which a film 500 nm thick on a mirror, with no reflection at its front, absorbs 24.9 by direct transitions. With only the radiative loss of a perfect absorber with that gap, a film's efficiency would be 25.8%.", "The remaining notes are on the crystal's structure and ground state.", "The crystal lies 61 meV per atom above another structure of this formula, a measured one (COD 9008211) in space group P2_1/c, whose strongest bonds, judged by their lengths, form layers.", "At its size, the gap in r²SCAN+rVV10 is typically 20 to 40% too narrow, by our tests, and can be under half the real one."]}, "run_times": {"this_property": ["HSE06 single point with band energies (10 atoms, 80 k-points, bands at 7 k-points): 33 s on 16 vCPUs (AMD EPYC).", "r²SCAN+rVV10 single point with independent-particle optics, 2 runs (10 atoms, 144 k-points): 23 s (1 k-point for the optics, 15 empty bands) and 15 min (42 empty bands) on 4 vCPUs (AMD EPYC).", "Together these used 70 vCPU-minutes."]}}